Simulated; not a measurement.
{"formula": "CrSb2F", "space_group": "I4/mmm", "property": "Mössbauer parameters", "of": {"nucleus": "121Sb"}, "method": {"name": "r²SCAN", "program": "dft", "known_error": "In our tests its isomer shifts missed 16 measured ones by 0.5 mm/s on average, and its quadrupole couplings missed 83 measured ones of various elements, three of them Sb's, by 10% in the median."}, "notes": ["The parameters are for atoms at rest. Velocities are for the γ ray of 37.13 keV. The coupling is eQVzz, for the ground level's tabulated quadrupole moment Q of −543 mb (Stone, IAEA, INDC(NDS)-0833, 2021).", "The hyperfine field rests on the calculated magnetic order, leaves out its orbital and dipolar parts, and isn't given as a value. At Sb in Pd₂MnSb it was 15% too large (Phys. Rev. C 13, OSTI 7362589).", "The isomer shift is against InSb, from the density at the nucleus by a straight line that is fitted to the measured shifts of 16 sites. In our tests that line put InSb itself at +0.47 mm/s, and not at zero. How well it ranks similar crystals hasn't been tested.", "Spin–orbit coupling is left out, which can move the gradients at and beside Sb. In our tests it moved some heavy elements' by next to nothing, and Bi's in Bi₂Se₃ by over half.", "The gradients are those of the magnetic state, whose order, uneven filling of the orbitals or slight distortion can give a site a gradient or an asymmetry that the structure's symmetry forbids.", "The remaining notes are on the crystal's structure and ground state.", "r²SCAN can give a metal moments that are too large, or that the real one lacks, and can choose the wrong order."], "caution": "The crystal's structure or ground state is in some doubt; see the notes after the results.", "structure": {"cell": {"a": 4.499, "c": 7.215}, "sites": [["Cr", "2a", 0, 0, 0], ["Sb", "4d", 0, 0.5, 0.25], ["F", "2b", 0, 0, 0.5]], "relaxed_in": "r²SCAN", "starting_structure": "a calculated one from the Alexandria database"}, "values": {"sites": {"Sb": {"isomer_shift_mm_per_s": -2.24, "quadrupole_coupling_mm_per_s": 2.92, "Vzz_1e21_V_per_m2": -6.65, "asymmetry": 0, "Vzz_axis": "along c", "contact_hyperfine_field_T": null}}}, "ground_state": {"method": "r²SCAN", "program": "dft", "energy_above_hull_meV_per_atom": 594, "magnetic_order": "antiferromagnetic"}, "notes_on_the_results": {"notes": ["At Sb the calculation gives a contact hyperfine field of zero.", "By Löwdin's projections, Sb's valence shell holds 1.72 s and 3.06 p electrons, of which the p orbital along the axis of Vzz holds 1.07 electrons, and the two across it 0.99 each on average. These counts move charge from anions to cations, so they compare only between sites with like neighbours, and to about 0.03 electron. In our tests an imbalance of under 0.2 electron followed the gradient poorly. In a few test crystals an s electron was worth about −19 mm/s of shift, and a p electron +1.", "The remaining notes are on the crystal's structure and ground state.", "The crystal's relaxation began in space group Fm-3m with 4 atoms in the primitive cell, and didn't keep that symmetry.", "Against the structure on which the magnetic orders were first compared, the lowest one's relaxation strains the crystal by up to 8.3%."]}, "run_times": {"this_property": ["r²SCAN single point with electric field gradients, 2 runs (8 atoms, spin-polarised): 14 s (1,176 k-points) and 23 s (2,592 k-points) on 16 vCPUs (AMD EPYC).", "r²SCAN single point (8 atoms, 1,372 k-points, spin-polarised): 22 s on 16 vCPUs (AMD EPYC).", "Together these used 16 vCPU-minutes."]}}